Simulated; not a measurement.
{"formula": "Ca2Pd12Si7", "space_group": "P-3", "property": "Bader charges", "method": {"name": "r²SCAN, with Bader's analysis of the density", "program": "our DFT code", "known_error": "In our tests on over 100 crystals, our DFT code's and VASP's mean charges of an element differed by 0.01 e in the median, and by about 0.3 e at most, in perchlorates, where our DFT code's match a calculation with all the electrons."}, "notes": ["Sites are numbered by element in the order of the structure's list, and are given only where an element's atoms differ by 0.05 e or more.", "A Bader charge is not an oxidation state: in a salt it's usually smaller, and in an alloy it also counts how the atoms share the space.", "Our own script averages the atoms' charges, and gives any maximum of the density on a bond between two like atoms of a non-metal or metalloid to those atoms.", "Electrons between the atoms, as in an electride, count as an atom's unless the density has a maximum there."], "values": {"mean_charges_e": {"Ca": 1.4, "Pd": -0.55, "Si": 0.54}, "charges_of_unlike_sites_e": {"Pd1": -0.63, "Pd2": -0.46, "Si1": 0.87, "Si2": 0.48}, "mean_basin_volumes_Å3": {"Ca": 12.8, "Pd": 17.6, "Si": 13.0}}, "structure": {"cell": {"a": 10.009, "c": 3.782}, "sites": [["Ca", "2d", "1/3", "2/3", 0.2502], ["Pd", "6g", 0.0616, 0.4407, 0.7493], ["Pd", "6g", 0.1122, 0.2572, 0.2488], ["Si", "1a", 0, 0, 0], ["Si", "6g", 0.1147, 0.7092, 0.7492]], "relaxed_in": "r²SCAN", "starting_structure": "a calculated one from the Alexandria database"}, "ground_state": {"method": "r²SCAN", "program": "our DFT code", "energy_above_hull_meV_per_atom": 0, "magnetic_order": "none"}, "run_times": {"this_property": ["Our DFT code, r²SCAN single point with Bader charges (21 atoms, 325 k-points): 29 s on 16 vCPUs (AMD EPYC)."]}}